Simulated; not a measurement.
{"series": "XPS shifts: oxygen vacancies in amorphous In–Ga–Zn oxide (In:Ga:Zn = 4:2:3)", "what_changes": "the site", "about": "These values are gathered from the members' own records, and the series may have further members that aren't given here. A pair of members is compared in the methods that have both. The methods disagree on it if two put it in opposite orders, each by more than any stated margin, and it's otherwise too close to tell if one is within that margin. Signs are counted likewise. A percentage is null where the mean size is within the margin. Agreement between methods doesn't show that they're right.", "quantities": [{"quantity": "the change from the perfect film in the mean initial-state shift of the O within 4 Å of the defect at charge 0, in eV", "methods_and_checks": ["Plane-wave PAW DFT in VASP 6.6.1, with the potentials In_d, Ga_d_GW, Zn, O and H, at 450 eV, in a periodic amorphous cell of about 72 metal atoms, made self-consistent at the one k-point (¼, ¼, ¼). Each run begins with a rough one in PBEsol, which in a charged cell gives a BRMIX warning, as it starts from neutral atoms. Every run is a single point at a structure that r²SCAN relaxed in our DFT code, in a cell that a learned potential had quenched. A defect's structure is a minimum from a search about one site. It needn't be the lowest there, nor its charge the stable one. The cell has one defect for about 100 O, and a uniform background cancels any charge. Its O are matched to the perfect film's by the least movement, which also names any vacant site, and a distance from the defect is from the nearest of that site and its H. r²SCAN and LAK are meta-GGAs, and HSE06 is a screened hybrid. A shift is a core electron's binding energy, as XPS sees it, less its element's mean in the perfect cell. An initial-state shift has no hole, and is that of the depth of r²SCAN's 1s level, for the metals too. A shift with the hole comes from the cost in total energy of taking an electron from one atom's O 1s, In 3d, Ga 2p or Zn 2p shell and out of the cell, while the valence electrons relax, without spin, and the atoms and the other core electrons are held. That cost less the 1s level's depth is set against its mean over eight O, or two atoms of that metal, drawn at random from the perfect cell, and the difference is added to the initial-state shift. A defect's cell is aligned with the perfect one on the levels of the half of the atoms that lie furthest from the defect. The atoms described are any hydroxyl's O, the nearest metal to any H on metal and, where electrons are trapped, the nearby metal or pair of metals whose spheres gain most s electrons in r²SCAN. Beside an H, those must also match the metals that hold the electrons in our DFT code. If that leaves no O or no metal, the most changed one is added, which is that within 4 Å whose 1s level the defect moves most, up or down. In, Ga and Zn count as bonded to O within 2.65, 2.35 and 2.5 Å, and to H within 2.45, 2.2 and 2.25, and H to O within 1.3. An initial-state shift can have the wrong sign beside a defect: in our first 450 or so defects, r²SCAN's hole added 0.4 to 1.0 eV at a hydroxyl, and took 0.3 to 1.0 eV from a metal with trapped electrons, 0.2 ± 0.1 from a hydride's metal and 0.1 ± 0.2 from an O beside a vacancy. Beside a charged defect that was alone, with no free carriers, the shifts would be roughly 0.2 eV higher for each positive charge and lower for each negative one, which can be 100% of them, and that isn't added. The few drawn atoms leave the zero of the shifts with a hole unsure by about 0.04 eV, or 8% of a shift of 0.5 eV. In five defects' cells, a cutoff of 600 eV or four k-points moved r²SCAN's shifts by at most 0.01 eV, or 2% of their mean size. Between gases, such shifts were within about 5% of those of PySCF with all electrons, though each metal had only two or three gases. No larger cell was tried, and no second code has repeated a film. Against hydroxyls' measured O 1s shifts in eight crystalline hydroxides and oxyhydroxides, r²SCAN's were 14% (0.16 eV) off on average, mostly too small, which passes our bar of 25%. LAK's and HSE06's were 12% off. In amorphous InGaZnO₄, ZnGa₂O₄ and ZnAl₂O₄, seven separations of O 1s from a metal's line, less the same in that metal's own oxide, were 92% (0.23 eV) off in r²SCAN, which misses that bar, though the sources themselves scatter by 0.1 to 0.3 eV. The shifts of metal–metal bonds in GaSe and InSe had the right sign and were 33% too small, but are too few for a test. No shift at a vacancy or a hydride was checked."], "members": [{"member": "cell 1, site 120", "r²SCAN": 0.03}, {"member": "cell 1, site 121", "note": "Its form is shallow in r²SCAN, and may ionise in a larger cell.", "r²SCAN": 0.04}, {"member": "cell 1, site 167", "r²SCAN": 0.02}, {"member": "cell 1, site 87", "r²SCAN": -0.12}, {"member": "cell 2, site 107", "r²SCAN": -0.01}, {"member": "cell 2, site 113", "r²SCAN": 0.08}, {"member": "cell 2, site 73", "r²SCAN": -0.07}, {"member": "cell 2, site 78", "r²SCAN": 0.06}, {"member": "cell 3, site 123", "note": "Its form is shallow in r²SCAN, and may ionise in a larger cell. Its form leaves a lasting rearrangement of the film.", "r²SCAN": 0.2}, {"member": "cell 3, site 147", "r²SCAN": 0.03}, {"member": "cell 3, site 149", "r²SCAN": 0.09}, {"member": "cell 4, site 127", "note": "Its form is shallow in r²SCAN, and may ionise in a larger cell.", "r²SCAN": 0.09}, {"member": "cell 4, site 132", "note": "Its form is shallow in r²SCAN, and may ionise in a larger cell.", "r²SCAN": 0.05}, {"member": "cell 4, site 166", "note": "Its form is shallow in r²SCAN, and may ionise in a larger cell.", "r²SCAN": 0.04}, {"member": "cell 4, site 80", "r²SCAN": 0.08}, {"member": "cell 5, site 151", "r²SCAN": 0.02}, {"member": "cell 5, site 72", "r²SCAN": 0.04}, {"member": "cell 5, site 95", "r²SCAN": 0.1}, {"member": "cell 5, site 96", "r²SCAN": -0.02}, {"member": "cell 6, site 136", "r²SCAN": 0.07}, {"member": "cell 6, site 152", "r²SCAN": 0.03}, {"member": "cell 6, site 86", "r²SCAN": 0.03}, {"member": "cell 6, site 97"}]}, {"quantity": "the change from the perfect film in the number of the cell's O with an initial-state shift of over +0.8 eV at charge 0", "methods_and_checks": ["Plane-wave PAW DFT in VASP 6.6.1, with the potentials In_d, Ga_d_GW, Zn, O and H, at 450 eV, in a periodic amorphous cell of about 72 metal atoms, made self-consistent at the one k-point (¼, ¼, ¼). Each run begins with a rough one in PBEsol, which in a charged cell gives a BRMIX warning, as it starts from neutral atoms. Every run is a single point at a structure that r²SCAN relaxed in our DFT code, in a cell that a learned potential had quenched. A defect's structure is a minimum from a search about one site. It needn't be the lowest there, nor its charge the stable one. The cell has one defect for about 100 O, and a uniform background cancels any charge. Its O are matched to the perfect film's by the least movement, which also names any vacant site, and a distance from the defect is from the nearest of that site and its H. r²SCAN and LAK are meta-GGAs, and HSE06 is a screened hybrid. A shift is a core electron's binding energy, as XPS sees it, less its element's mean in the perfect cell. An initial-state shift has no hole, and is that of the depth of r²SCAN's 1s level, for the metals too. A shift with the hole comes from the cost in total energy of taking an electron from one atom's O 1s, In 3d, Ga 2p or Zn 2p shell and out of the cell, while the valence electrons relax, without spin, and the atoms and the other core electrons are held. That cost less the 1s level's depth is set against its mean over eight O, or two atoms of that metal, drawn at random from the perfect cell, and the difference is added to the initial-state shift. A defect's cell is aligned with the perfect one on the levels of the half of the atoms that lie furthest from the defect. The atoms described are any hydroxyl's O, the nearest metal to any H on metal and, where electrons are trapped, the nearby metal or pair of metals whose spheres gain most s electrons in r²SCAN. Beside an H, those must also match the metals that hold the electrons in our DFT code. If that leaves no O or no metal, the most changed one is added, which is that within 4 Å whose 1s level the defect moves most, up or down. In, Ga and Zn count as bonded to O within 2.65, 2.35 and 2.5 Å, and to H within 2.45, 2.2 and 2.25, and H to O within 1.3. An initial-state shift can have the wrong sign beside a defect: in our first 450 or so defects, r²SCAN's hole added 0.4 to 1.0 eV at a hydroxyl, and took 0.3 to 1.0 eV from a metal with trapped electrons, 0.2 ± 0.1 from a hydride's metal and 0.1 ± 0.2 from an O beside a vacancy. Beside a charged defect that was alone, with no free carriers, the shifts would be roughly 0.2 eV higher for each positive charge and lower for each negative one, which can be 100% of them, and that isn't added. The few drawn atoms leave the zero of the shifts with a hole unsure by about 0.04 eV, or 8% of a shift of 0.5 eV. In five defects' cells, a cutoff of 600 eV or four k-points moved r²SCAN's shifts by at most 0.01 eV, or 2% of their mean size. Between gases, such shifts were within about 5% of those of PySCF with all electrons, though each metal had only two or three gases. No larger cell was tried, and no second code has repeated a film. Against hydroxyls' measured O 1s shifts in eight crystalline hydroxides and oxyhydroxides, r²SCAN's were 14% (0.16 eV) off on average, mostly too small, which passes our bar of 25%. LAK's and HSE06's were 12% off. In amorphous InGaZnO₄, ZnGa₂O₄ and ZnAl₂O₄, seven separations of O 1s from a metal's line, less the same in that metal's own oxide, were 92% (0.23 eV) off in r²SCAN, which misses that bar, though the sources themselves scatter by 0.1 to 0.3 eV. The shifts of metal–metal bonds in GaSe and InSe had the right sign and were 33% too small, but are too few for a test. No shift at a vacancy or a hydride was checked."], "members": [{"member": "cell 1, site 120", "r²SCAN": 1.0}, {"member": "cell 1, site 121", "note": "Its form is shallow in r²SCAN, and may ionise in a larger cell.", "r²SCAN": 0.0}, {"member": "cell 1, site 167", "r²SCAN": 0.0}, {"member": "cell 1, site 87", "r²SCAN": 0.0}, {"member": "cell 2, site 107", "r²SCAN": 1.0}, {"member": "cell 2, site 113", "r²SCAN": -1.0}, {"member": "cell 2, site 73", "r²SCAN": -1.0}, {"member": "cell 2, site 78", "r²SCAN": 0.0}, {"member": "cell 3, site 123", "note": "Its form is shallow in r²SCAN, and may ionise in a larger cell. Its form leaves a lasting rearrangement of the film.", "r²SCAN": -2.0}, {"member": "cell 3, site 147", "r²SCAN": 0.0}, {"member": "cell 3, site 149", "r²SCAN": 1.0}, {"member": "cell 4, site 127", "note": "Its form is shallow in r²SCAN, and may ionise in a larger cell.", "r²SCAN": 0.0}, {"member": "cell 4, site 132", "note": "Its form is shallow in r²SCAN, and may ionise in a larger cell.", "r²SCAN": -1.0}, {"member": "cell 4, site 166", "note": "Its form is shallow in r²SCAN, and may ionise in a larger cell.", "r²SCAN": 0.0}, {"member": "cell 4, site 80", "r²SCAN": -2.0}, {"member": "cell 5, site 151", "r²SCAN": -1.0}, {"member": "cell 5, site 72", "r²SCAN": 0.0}, {"member": "cell 5, site 95", "r²SCAN": -2.0}, {"member": "cell 5, site 96", "r²SCAN": -2.0}, {"member": "cell 6, site 136", "r²SCAN": 0.0}, {"member": "cell 6, site 152", "r²SCAN": 0.0}, {"member": "cell 6, site 86", "r²SCAN": 0.0}, {"member": "cell 6, site 97", "r²SCAN": 1.0}]}, {"quantity": "the change from the perfect film in the mean initial-state shift of the O within 4 Å of the defect at charge +2, in eV", "methods_and_checks": ["Plane-wave PAW DFT in VASP 6.6.1, with the potentials In_d, Ga_d_GW, Zn, O and H, at 450 eV, in a periodic amorphous cell of about 72 metal atoms, made self-consistent at the one k-point (¼, ¼, ¼). Each run begins with a rough one in PBEsol, which in a charged cell gives a BRMIX warning, as it starts from neutral atoms. Every run is a single point at a structure that r²SCAN relaxed in our DFT code, in a cell that a learned potential had quenched. A defect's structure is a minimum from a search about one site. It needn't be the lowest there, nor its charge the stable one. The cell has one defect for about 100 O, and a uniform background cancels any charge. Its O are matched to the perfect film's by the least movement, which also names any vacant site, and a distance from the defect is from the nearest of that site and its H. r²SCAN and LAK are meta-GGAs, and HSE06 is a screened hybrid. A shift is a core electron's binding energy, as XPS sees it, less its element's mean in the perfect cell. An initial-state shift has no hole, and is that of the depth of r²SCAN's 1s level, for the metals too. A shift with the hole comes from the cost in total energy of taking an electron from one atom's O 1s, In 3d, Ga 2p or Zn 2p shell and out of the cell, while the valence electrons relax, without spin, and the atoms and the other core electrons are held. That cost less the 1s level's depth is set against its mean over eight O, or two atoms of that metal, drawn at random from the perfect cell, and the difference is added to the initial-state shift. A defect's cell is aligned with the perfect one on the levels of the half of the atoms that lie furthest from the defect. The atoms described are any hydroxyl's O, the nearest metal to any H on metal and, where electrons are trapped, the nearby metal or pair of metals whose spheres gain most s electrons in r²SCAN. Beside an H, those must also match the metals that hold the electrons in our DFT code. If that leaves no O or no metal, the most changed one is added, which is that within 4 Å whose 1s level the defect moves most, up or down. In, Ga and Zn count as bonded to O within 2.65, 2.35 and 2.5 Å, and to H within 2.45, 2.2 and 2.25, and H to O within 1.3. An initial-state shift can have the wrong sign beside a defect: in our first 450 or so defects, r²SCAN's hole added 0.4 to 1.0 eV at a hydroxyl, and took 0.3 to 1.0 eV from a metal with trapped electrons, 0.2 ± 0.1 from a hydride's metal and 0.1 ± 0.2 from an O beside a vacancy. Beside a charged defect that was alone, with no free carriers, the shifts would be roughly 0.2 eV higher for each positive charge and lower for each negative one, which can be 100% of them, and that isn't added. The few drawn atoms leave the zero of the shifts with a hole unsure by about 0.04 eV, or 8% of a shift of 0.5 eV. In five defects' cells, a cutoff of 600 eV or four k-points moved r²SCAN's shifts by at most 0.01 eV, or 2% of their mean size. Between gases, such shifts were within about 5% of those of PySCF with all electrons, though each metal had only two or three gases. No larger cell was tried, and no second code has repeated a film. Against hydroxyls' measured O 1s shifts in eight crystalline hydroxides and oxyhydroxides, r²SCAN's were 14% (0.16 eV) off on average, mostly too small, which passes our bar of 25%. LAK's and HSE06's were 12% off. In amorphous InGaZnO₄, ZnGa₂O₄ and ZnAl₂O₄, seven separations of O 1s from a metal's line, less the same in that metal's own oxide, were 92% (0.23 eV) off in r²SCAN, which misses that bar, though the sources themselves scatter by 0.1 to 0.3 eV. The shifts of metal–metal bonds in GaSe and InSe had the right sign and were 33% too small, but are too few for a test. No shift at a vacancy or a hydride was checked."], "members": [{"member": "cell 1, site 120", "note": "Its form relaxes to another structure in HSE06.", "r²SCAN": 0.1}, {"member": "cell 1, site 121", "r²SCAN": 0.32}, {"member": "cell 1, site 167", "r²SCAN": 0.21}, {"member": "cell 1, site 87", "r²SCAN": 0.09}, {"member": "cell 2, site 107", "note": "Its form leaves a lasting rearrangement of the film.", "r²SCAN": 0.09}, {"member": "cell 2, site 113", "note": "Its form leaves a lasting rearrangement of the film.", "r²SCAN": 0.25}, {"member": "cell 2, site 73"}, {"member": "cell 2, site 78", "r²SCAN": 0.2}, {"member": "cell 3, site 123", "r²SCAN": 0.37}, {"member": "cell 3, site 147", "r²SCAN": 0.09}, {"member": "cell 3, site 149"}, {"member": "cell 3, site 76", "r²SCAN": 0.33}, {"member": "cell 4, site 127", "r²SCAN": 0.29}, {"member": "cell 4, site 132", "r²SCAN": 0.34}, {"member": "cell 4, site 166", "note": "Its form relaxes to another structure in HSE06.", "r²SCAN": 0.06}, {"member": "cell 4, site 80", "note": "Its form lies over another that a wider search found at its site.", "r²SCAN": 0.05}, {"member": "cell 5, site 151", "r²SCAN": 0.34}, {"member": "cell 5, site 72"}, {"member": "cell 5, site 96", "r²SCAN": 0.21}, {"member": "cell 6, site 136", "r²SCAN": -0.04}, {"member": "cell 6, site 152", "note": "Its form leaves a lasting rearrangement of the film.", "r²SCAN": 0.15}, {"member": "cell 6, site 86", "note": "Its form lies over another that a wider search found at its site. Its form relaxes to another structure in HSE06.", "r²SCAN": 0.21}, {"member": "cell 6, site 86, from a later search", "r²SCAN": 0.21}, {"member": "cell 6, site 97", "note": "Its form leaves a lasting rearrangement of the film.", "r²SCAN": -0.01}]}, {"quantity": "the change from the perfect film in the number of the cell's O with an initial-state shift of over +0.8 eV at charge +2", "methods_and_checks": ["Plane-wave PAW DFT in VASP 6.6.1, with the potentials In_d, Ga_d_GW, Zn, O and H, at 450 eV, in a periodic amorphous cell of about 72 metal atoms, made self-consistent at the one k-point (¼, ¼, ¼). Each run begins with a rough one in PBEsol, which in a charged cell gives a BRMIX warning, as it starts from neutral atoms. Every run is a single point at a structure that r²SCAN relaxed in our DFT code, in a cell that a learned potential had quenched. A defect's structure is a minimum from a search about one site. It needn't be the lowest there, nor its charge the stable one. The cell has one defect for about 100 O, and a uniform background cancels any charge. Its O are matched to the perfect film's by the least movement, which also names any vacant site, and a distance from the defect is from the nearest of that site and its H. r²SCAN and LAK are meta-GGAs, and HSE06 is a screened hybrid. A shift is a core electron's binding energy, as XPS sees it, less its element's mean in the perfect cell. An initial-state shift has no hole, and is that of the depth of r²SCAN's 1s level, for the metals too. A shift with the hole comes from the cost in total energy of taking an electron from one atom's O 1s, In 3d, Ga 2p or Zn 2p shell and out of the cell, while the valence electrons relax, without spin, and the atoms and the other core electrons are held. That cost less the 1s level's depth is set against its mean over eight O, or two atoms of that metal, drawn at random from the perfect cell, and the difference is added to the initial-state shift. A defect's cell is aligned with the perfect one on the levels of the half of the atoms that lie furthest from the defect. The atoms described are any hydroxyl's O, the nearest metal to any H on metal and, where electrons are trapped, the nearby metal or pair of metals whose spheres gain most s electrons in r²SCAN. Beside an H, those must also match the metals that hold the electrons in our DFT code. If that leaves no O or no metal, the most changed one is added, which is that within 4 Å whose 1s level the defect moves most, up or down. In, Ga and Zn count as bonded to O within 2.65, 2.35 and 2.5 Å, and to H within 2.45, 2.2 and 2.25, and H to O within 1.3. An initial-state shift can have the wrong sign beside a defect: in our first 450 or so defects, r²SCAN's hole added 0.4 to 1.0 eV at a hydroxyl, and took 0.3 to 1.0 eV from a metal with trapped electrons, 0.2 ± 0.1 from a hydride's metal and 0.1 ± 0.2 from an O beside a vacancy. Beside a charged defect that was alone, with no free carriers, the shifts would be roughly 0.2 eV higher for each positive charge and lower for each negative one, which can be 100% of them, and that isn't added. The few drawn atoms leave the zero of the shifts with a hole unsure by about 0.04 eV, or 8% of a shift of 0.5 eV. In five defects' cells, a cutoff of 600 eV or four k-points moved r²SCAN's shifts by at most 0.01 eV, or 2% of their mean size. Between gases, such shifts were within about 5% of those of PySCF with all electrons, though each metal had only two or three gases. No larger cell was tried, and no second code has repeated a film. Against hydroxyls' measured O 1s shifts in eight crystalline hydroxides and oxyhydroxides, r²SCAN's were 14% (0.16 eV) off on average, mostly too small, which passes our bar of 25%. LAK's and HSE06's were 12% off. In amorphous InGaZnO₄, ZnGa₂O₄ and ZnAl₂O₄, seven separations of O 1s from a metal's line, less the same in that metal's own oxide, were 92% (0.23 eV) off in r²SCAN, which misses that bar, though the sources themselves scatter by 0.1 to 0.3 eV. The shifts of metal–metal bonds in GaSe and InSe had the right sign and were 33% too small, but are too few for a test. No shift at a vacancy or a hydride was checked."], "members": [{"member": "cell 1, site 120", "note": "Its form relaxes to another structure in HSE06.", "r²SCAN": 1.0}, {"member": "cell 1, site 121", "r²SCAN": 2.0}, {"member": "cell 1, site 167", "r²SCAN": 0.0}, {"member": "cell 1, site 87", "r²SCAN": 1.0}, {"member": "cell 2, site 107", "note": "Its form leaves a lasting rearrangement of the film.", "r²SCAN": 1.0}, {"member": "cell 2, site 113", "note": "Its form leaves a lasting rearrangement of the film.", "r²SCAN": 2.0}, {"member": "cell 2, site 73", "r²SCAN": 0.0}, {"member": "cell 2, site 78", "r²SCAN": 2.0}, {"member": "cell 3, site 123", "r²SCAN": 1.0}, {"member": "cell 3, site 147", "r²SCAN": 1.0}, {"member": "cell 3, site 149", "r²SCAN": 4.0}, {"member": "cell 3, site 76", "r²SCAN": 0.0}, {"member": "cell 4, site 127", "r²SCAN": 1.0}, {"member": "cell 4, site 132", "r²SCAN": 0.0}, {"member": "cell 4, site 166", "note": "Its form relaxes to another structure in HSE06.", "r²SCAN": 0.0}, {"member": "cell 4, site 80", "note": "Its form lies over another that a wider search found at its site.", "r²SCAN": 0.0}, {"member": "cell 5, site 151", "r²SCAN": 1.0}, {"member": "cell 5, site 72", "r²SCAN": 1.0}, {"member": "cell 5, site 96", "r²SCAN": 0.0}, {"member": "cell 6, site 136", "r²SCAN": 1.0}, {"member": "cell 6, site 152", "note": "Its form leaves a lasting rearrangement of the film.", "r²SCAN": 1.0}, {"member": "cell 6, site 86", "note": "Its form lies over another that a wider search found at its site. Its form relaxes to another structure in HSE06.", "r²SCAN": 0.0}, {"member": "cell 6, site 86, from a later search", "r²SCAN": 2.0}, {"member": "cell 6, site 97", "note": "Its form leaves a lasting rearrangement of the film.", "r²SCAN": 0.0}]}, {"quantity": "the Ga 2p shift of a metal with a share of the trapped electrons at charge 0, with the hole, in eV", "methods_and_checks": ["Plane-wave PAW DFT in VASP 6.6.1, with the potentials In_d, Ga_d_GW, Zn, O and H, at 450 eV, in a periodic amorphous cell of about 72 metal atoms, made self-consistent at the one k-point (¼, ¼, ¼). Each run begins with a rough one in PBEsol, which in a charged cell gives a BRMIX warning, as it starts from neutral atoms. Every run is a single point at a structure that r²SCAN relaxed in our DFT code, in a cell that a learned potential had quenched. A defect's structure is a minimum from a search about one site. It needn't be the lowest there, nor its charge the stable one. The cell has one defect for about 100 O, and a uniform background cancels any charge. Its O are matched to the perfect film's by the least movement, which also names any vacant site, and a distance from the defect is from the nearest of that site and its H. r²SCAN and LAK are meta-GGAs, and HSE06 is a screened hybrid. A shift is a core electron's binding energy, as XPS sees it, less its element's mean in the perfect cell. An initial-state shift has no hole, and is that of the depth of r²SCAN's 1s level, for the metals too. A shift with the hole comes from the cost in total energy of taking an electron from one atom's O 1s, In 3d, Ga 2p or Zn 2p shell and out of the cell, while the valence electrons relax, without spin, and the atoms and the other core electrons are held. That cost less the 1s level's depth is set against its mean over eight O, or two atoms of that metal, drawn at random from the perfect cell, and the difference is added to the initial-state shift. A defect's cell is aligned with the perfect one on the levels of the half of the atoms that lie furthest from the defect. The atoms described are any hydroxyl's O, the nearest metal to any H on metal and, where electrons are trapped, the nearby metal or pair of metals whose spheres gain most s electrons in r²SCAN. Beside an H, those must also match the metals that hold the electrons in our DFT code. If that leaves no O or no metal, the most changed one is added, which is that within 4 Å whose 1s level the defect moves most, up or down. In, Ga and Zn count as bonded to O within 2.65, 2.35 and 2.5 Å, and to H within 2.45, 2.2 and 2.25, and H to O within 1.3. An initial-state shift can have the wrong sign beside a defect: in our first 450 or so defects, r²SCAN's hole added 0.4 to 1.0 eV at a hydroxyl, and took 0.3 to 1.0 eV from a metal with trapped electrons, 0.2 ± 0.1 from a hydride's metal and 0.1 ± 0.2 from an O beside a vacancy. Beside a charged defect that was alone, with no free carriers, the shifts would be roughly 0.2 eV higher for each positive charge and lower for each negative one, which can be 100% of them, and that isn't added. The few drawn atoms leave the zero of the shifts with a hole unsure by about 0.04 eV, or 8% of a shift of 0.5 eV. In five defects' cells, a cutoff of 600 eV or four k-points moved r²SCAN's shifts by at most 0.01 eV, or 2% of their mean size. Between gases, such shifts were within about 5% of those of PySCF with all electrons, though each metal had only two or three gases. No larger cell was tried, and no second code has repeated a film. Against hydroxyls' measured O 1s shifts in eight crystalline hydroxides and oxyhydroxides, r²SCAN's were 14% (0.16 eV) off on average, mostly too small, which passes our bar of 25%. LAK's and HSE06's were 12% off. In amorphous InGaZnO₄, ZnGa₂O₄ and ZnAl₂O₄, seven separations of O 1s from a metal's line, less the same in that metal's own oxide, were 92% (0.23 eV) off in r²SCAN, which misses that bar, though the sources themselves scatter by 0.1 to 0.3 eV. The shifts of metal–metal bonds in GaSe and InSe had the right sign and were 33% too small, but are too few for a test. No shift at a vacancy or a hydride was checked."], "members": [{"member": "cell 1, site 120, Ga 44 (3 O)", "r²SCAN": -0.21, "LAK": -0.2, "HSE06": -0.22}, {"member": "cell 1, site 121, Ga 37 (4 O)", "note": "Its form is shallow in r²SCAN, and may ionise in a larger cell.", "r²SCAN": -0.34, "LAK": -0.36, "HSE06": -0.41}, {"member": "cell 1, site 121, Ga 46 (3 O)", "note": "Its form is shallow in r²SCAN, and may ionise in a larger cell.", "r²SCAN": -0.57, "LAK": -0.6, "HSE06": -0.65}, {"member": "cell 1, site 167, Ga 38 (3 O)", "r²SCAN": -0.06, "LAK": -0.08, "HSE06": -0.03}, {"member": "cell 1, site 87, Ga 36 (3 O)", "r²SCAN": -0.38, "LAK": -0.4, "HSE06": -0.41}, {"member": "cell 2, site 107, Ga 42 (3 O)", "HSE06": -0.15}, {"r²SCAN": -0.53, "LAK": -0.54, "HSE06": -0.56}, {"member": "cell 5, site 96, Ga 39 (4 O)", "r²SCAN": -0.41, "LAK": -0.44, "HSE06": -0.45}, {"member": "cell 6, site 136, Ga 44 (3 O)", "r²SCAN": -0.05, "LAK": -0.07, "HSE06": -0.07}, {"r²SCAN": -0.45, "LAK": -0.47, "HSE06": -0.52}, {"member": "cell 6, site 86, Ga 47 (3 O)", "r²SCAN": -0.73, "LAK": -0.72, "HSE06": -0.83}]}, {"quantity": "the O 1s shift of the most changed O within 4 Å at charge +2, with the hole, in eV", "methods_and_checks": ["Plane-wave PAW DFT in VASP 6.6.1, with the potentials In_d, Ga_d_GW, Zn, O and H, at 450 eV, in a periodic amorphous cell of about 72 metal atoms, made self-consistent at the one k-point (¼, ¼, ¼). Each run begins with a rough one in PBEsol, which in a charged cell gives a BRMIX warning, as it starts from neutral atoms. Every run is a single point at a structure that r²SCAN relaxed in our DFT code, in a cell that a learned potential had quenched. A defect's structure is a minimum from a search about one site. It needn't be the lowest there, nor its charge the stable one. The cell has one defect for about 100 O, and a uniform background cancels any charge. Its O are matched to the perfect film's by the least movement, which also names any vacant site, and a distance from the defect is from the nearest of that site and its H. r²SCAN and LAK are meta-GGAs, and HSE06 is a screened hybrid. A shift is a core electron's binding energy, as XPS sees it, less its element's mean in the perfect cell. An initial-state shift has no hole, and is that of the depth of r²SCAN's 1s level, for the metals too. A shift with the hole comes from the cost in total energy of taking an electron from one atom's O 1s, In 3d, Ga 2p or Zn 2p shell and out of the cell, while the valence electrons relax, without spin, and the atoms and the other core electrons are held. That cost less the 1s level's depth is set against its mean over eight O, or two atoms of that metal, drawn at random from the perfect cell, and the difference is added to the initial-state shift. A defect's cell is aligned with the perfect one on the levels of the half of the atoms that lie furthest from the defect. The atoms described are any hydroxyl's O, the nearest metal to any H on metal and, where electrons are trapped, the nearby metal or pair of metals whose spheres gain most s electrons in r²SCAN. Beside an H, those must also match the metals that hold the electrons in our DFT code. If that leaves no O or no metal, the most changed one is added, which is that within 4 Å whose 1s level the defect moves most, up or down. In, Ga and Zn count as bonded to O within 2.65, 2.35 and 2.5 Å, and to H within 2.45, 2.2 and 2.25, and H to O within 1.3. An initial-state shift can have the wrong sign beside a defect: in our first 450 or so defects, r²SCAN's hole added 0.4 to 1.0 eV at a hydroxyl, and took 0.3 to 1.0 eV from a metal with trapped electrons, 0.2 ± 0.1 from a hydride's metal and 0.1 ± 0.2 from an O beside a vacancy. Beside a charged defect that was alone, with no free carriers, the shifts would be roughly 0.2 eV higher for each positive charge and lower for each negative one, which can be 100% of them, and that isn't added. The few drawn atoms leave the zero of the shifts with a hole unsure by about 0.04 eV, or 8% of a shift of 0.5 eV. In five defects' cells, a cutoff of 600 eV or four k-points moved r²SCAN's shifts by at most 0.01 eV, or 2% of their mean size. Between gases, such shifts were within about 5% of those of PySCF with all electrons, though each metal had only two or three gases. No larger cell was tried, and no second code has repeated a film. Against hydroxyls' measured O 1s shifts in eight crystalline hydroxides and oxyhydroxides, r²SCAN's were 14% (0.16 eV) off on average, mostly too small, which passes our bar of 25%. LAK's and HSE06's were 12% off. In amorphous InGaZnO₄, ZnGa₂O₄ and ZnAl₂O₄, seven separations of O 1s from a metal's line, less the same in that metal's own oxide, were 92% (0.23 eV) off in r²SCAN, which misses that bar, though the sources themselves scatter by 0.1 to 0.3 eV. The shifts of metal–metal bonds in GaSe and InSe had the right sign and were 33% too small, but are too few for a test. No shift at a vacancy or a hydride was checked."], "members": [{"member": "cell 1, site 120, O 111 (In3)", "note": "Its form relaxes to another structure in HSE06.", "r²SCAN": 0.1, "HSE06": 0.15}, {"member": "cell 1, site 121, O 125 (InGa2Zn)", "r²SCAN": 1.32, "LAK": 1.36, "HSE06": 1.38}, {"r²SCAN": 0.56, "LAK": 0.58, "HSE06": 0.59}, {"member": "cell 1, site 87, O 74 (In4)", "r²SCAN": 0.05, "LAK": 0.08, "HSE06": 0.08}, {"member": "cell 2, site 107, O 103 (InGa2Zn)", "note": "Its form leaves a lasting rearrangement of the film.", "r²SCAN": 1.24, "LAK": 1.26, "HSE06": 1.31}, {"note": "Its form leaves a lasting rearrangement of the film.", "r²SCAN": 0.66, "LAK": 0.69, "HSE06": 0.7}, {"member": "cell 2, site 73, O 92 (GaZn3)"}, {"member": "cell 2, site 78, O 126 (In3Zn)"}, {"member": "cell 3, site 123, O 82 (InGaZn)", "r²SCAN": 0.38, "LAK": 0.4, "HSE06": 0.39}, {"r²SCAN": 0.12, "LAK": 0.11, "HSE06": 0.15}, {"member": "cell 3, site 76, O 140 (In3)", "r²SCAN": 0.04, "LAK": 0.07, "HSE06": 0.06}, {"member": "cell 4, site 127, O 143 (Ga3)", "r²SCAN": 1.48, "LAK": 1.52, "HSE06": 1.54}, {"member": "cell 4, site 132, O 104 (InZn3)", "r²SCAN": 0.11, "LAK": 0.12, "HSE06": 0.11}, {"note": "Its form relaxes to another structure in HSE06.", "r²SCAN": 0.21, "LAK": 0.22, "HSE06": 0.22}, {"member": "cell 4, site 80, O 72 (In2Zn2)", "note": "Its form lies over another that a wider search found at its site.", "r²SCAN": 0.55, "LAK": 0.57, "HSE06": 0.58}, {"r²SCAN": 0.55, "LAK": 0.54, "HSE06": 0.56}, {"member": "cell 5, site 72, O 72 (In3)", "r²SCAN": -0.22, "LAK": -0.21}, {"member": "cell 5, site 96, O 154 (In2GaZn)", "r²SCAN": 0.27, "LAK": 0.26, "HSE06": 0.3}, {"member": "cell 6, site 136, O 91 (InZn2)", "r²SCAN": -0.97, "LAK": -1.02, "HSE06": -1.03}, {"note": "Its form leaves a lasting rearrangement of the film.", "r²SCAN": 1.37, "LAK": 1.39, "HSE06": 1.43}, {"member": "cell 6, site 86, O 76 (In2GaZn)", "note": "Its form lies over another that a wider search found at its site. Its form relaxes to another structure in HSE06.", "r²SCAN": 0.76, "LAK": 0.77, "HSE06": 0.8}, {"member": "cell 6, site 86, from a later search, O 76 (In2GaZn)", "r²SCAN": 0.83, "LAK": 0.83, "HSE06": 0.88}, {"member": "cell 6, site 97, O 117 (In2GaZn)", "note": "Its form leaves a lasting rearrangement of the film.", "LAK": 0.12}]}, {"quantity": "the O 1s shift of the most changed O within 4 Å at charge 0, with the hole, in eV", "methods_and_checks": ["Plane-wave PAW DFT in VASP 6.6.1, with the potentials In_d, Ga_d_GW, Zn, O and H, at 450 eV, in a periodic amorphous cell of about 72 metal atoms, made self-consistent at the one k-point (¼, ¼, ¼). Each run begins with a rough one in PBEsol, which in a charged cell gives a BRMIX warning, as it starts from neutral atoms. Every run is a single point at a structure that r²SCAN relaxed in our DFT code, in a cell that a learned potential had quenched. A defect's structure is a minimum from a search about one site. It needn't be the lowest there, nor its charge the stable one. The cell has one defect for about 100 O, and a uniform background cancels any charge. Its O are matched to the perfect film's by the least movement, which also names any vacant site, and a distance from the defect is from the nearest of that site and its H. r²SCAN and LAK are meta-GGAs, and HSE06 is a screened hybrid. A shift is a core electron's binding energy, as XPS sees it, less its element's mean in the perfect cell. An initial-state shift has no hole, and is that of the depth of r²SCAN's 1s level, for the metals too. A shift with the hole comes from the cost in total energy of taking an electron from one atom's O 1s, In 3d, Ga 2p or Zn 2p shell and out of the cell, while the valence electrons relax, without spin, and the atoms and the other core electrons are held. That cost less the 1s level's depth is set against its mean over eight O, or two atoms of that metal, drawn at random from the perfect cell, and the difference is added to the initial-state shift. A defect's cell is aligned with the perfect one on the levels of the half of the atoms that lie furthest from the defect. The atoms described are any hydroxyl's O, the nearest metal to any H on metal and, where electrons are trapped, the nearby metal or pair of metals whose spheres gain most s electrons in r²SCAN. Beside an H, those must also match the metals that hold the electrons in our DFT code. If that leaves no O or no metal, the most changed one is added, which is that within 4 Å whose 1s level the defect moves most, up or down. In, Ga and Zn count as bonded to O within 2.65, 2.35 and 2.5 Å, and to H within 2.45, 2.2 and 2.25, and H to O within 1.3. An initial-state shift can have the wrong sign beside a defect: in our first 450 or so defects, r²SCAN's hole added 0.4 to 1.0 eV at a hydroxyl, and took 0.3 to 1.0 eV from a metal with trapped electrons, 0.2 ± 0.1 from a hydride's metal and 0.1 ± 0.2 from an O beside a vacancy. Beside a charged defect that was alone, with no free carriers, the shifts would be roughly 0.2 eV higher for each positive charge and lower for each negative one, which can be 100% of them, and that isn't added. The few drawn atoms leave the zero of the shifts with a hole unsure by about 0.04 eV, or 8% of a shift of 0.5 eV. In five defects' cells, a cutoff of 600 eV or four k-points moved r²SCAN's shifts by at most 0.01 eV, or 2% of their mean size. Between gases, such shifts were within about 5% of those of PySCF with all electrons, though each metal had only two or three gases. No larger cell was tried, and no second code has repeated a film. Against hydroxyls' measured O 1s shifts in eight crystalline hydroxides and oxyhydroxides, r²SCAN's were 14% (0.16 eV) off on average, mostly too small, which passes our bar of 25%. LAK's and HSE06's were 12% off. In amorphous InGaZnO₄, ZnGa₂O₄ and ZnAl₂O₄, seven separations of O 1s from a metal's line, less the same in that metal's own oxide, were 92% (0.23 eV) off in r²SCAN, which misses that bar, though the sources themselves scatter by 0.1 to 0.3 eV. The shifts of metal–metal bonds in GaSe and InSe had the right sign and were 33% too small, but are too few for a test. No shift at a vacancy or a hydride was checked."], "members": [{"member": "cell 1, site 120, O 119 (In3)", "r²SCAN": -0.06, "LAK": -0.06, "HSE06": -0.03}, {"member": "cell 1, site 121, O 117 (In3Zn)", "note": "Its form is shallow in r²SCAN, and may ionise in a larger cell.", "HSE06": -0.15}, {"member": "cell 1, site 167, O 88 (In3Ga)", "r²SCAN": 0.31, "LAK": 0.33, "HSE06": 0.34}, {"member": "cell 1, site 87, O 154 (InGaZn)", "r²SCAN": -0.22, "LAK": -0.24, "HSE06": -0.24}, {"member": "cell 2, site 107, O 117 (In2Ga)", "r²SCAN": -0.15, "LAK": -0.12}, {"r²SCAN": 0.36, "LAK": 0.36, "HSE06": 0.36}, {"member": "cell 2, site 73, O 165 (InGaZn)", "r²SCAN": -0.27, "LAK": -0.27, "HSE06": -0.32}, {"member": "cell 2, site 78, O 145 (In2Zn)", "r²SCAN": -0.89, "LAK": -0.9, "HSE06": -0.91}, {"member": "cell 3, site 123, O 118 (In2Zn2)", "note": "Its form is shallow in r²SCAN, and may ionise in a larger cell. Its form leaves a lasting rearrangement of the film.", "LAK": -0.21, "HSE06": -0.22}, {"r²SCAN": -0.01, "LAK": -0.04, "HSE06": 0.0}, {"r²SCAN": -0.03, "LAK": -0.06, "HSE06": -0.02}, {"member": "cell 4, site 127, O 140 (In2GaZn)", "note": "Its form is shallow in r²SCAN, and may ionise in a larger cell.", "LAK": -0.21, "HSE06": -0.23}, {"member": "cell 4, site 132, O 92 (In3Zn)", "note": "Its form is shallow in r²SCAN, and may ionise in a larger cell.", "r²SCAN": -0.41, "LAK": -0.42, "HSE06": -0.44}, {"member": "cell 4, site 166, O 74 (InZn3)", "note": "Its form is shallow in r²SCAN, and may ionise in a larger cell.", "r²SCAN": -0.45, "LAK": -0.54, "HSE06": -0.54}, {"member": "cell 4, site 80, O 116 (InGaZn2)", "r²SCAN": -0.29, "LAK": -0.3, "HSE06": -0.35}, {"r²SCAN": 0.26, "LAK": 0.21, "HSE06": 0.24}, {"member": "cell 5, site 72, O 83 (In4)", "r²SCAN": -0.73, "LAK": -0.75, "HSE06": -0.74}, {"member": "cell 5, site 95, O 117 (InGaZn)", "r²SCAN": -0.34, "LAK": -0.39, "HSE06": -0.38}, {"member": "cell 5, site 96, O 161 (InGa2Zn)", "r²SCAN": -0.12}, {"member": "cell 6, site 136, O 79 (In2GaZn)", "r²SCAN": -0.08, "LAK": -0.08, "HSE06": -0.11}, {"r²SCAN": 0.03, "LAK": 0.01, "HSE06": 0.03}, {"member": "cell 6, site 86, O 126 (In2GaZn)", "r²SCAN": -0.29, "LAK": -0.32, "HSE06": -0.33}, {"member": "cell 6, site 97, O 117 (InGaZn)", "r²SCAN": -0.91, "LAK": -0.96, "HSE06": -0.98}]}, {"quantity": "the Zn 2p shift of the most changed metal within 4 Å at charge +2, with the hole, in eV", "methods_and_checks": ["Plane-wave PAW DFT in VASP 6.6.1, with the potentials In_d, Ga_d_GW, Zn, O and H, at 450 eV, in a periodic amorphous cell of about 72 metal atoms, made self-consistent at the one k-point (¼, ¼, ¼). Each run begins with a rough one in PBEsol, which in a charged cell gives a BRMIX warning, as it starts from neutral atoms. Every run is a single point at a structure that r²SCAN relaxed in our DFT code, in a cell that a learned potential had quenched. A defect's structure is a minimum from a search about one site. It needn't be the lowest there, nor its charge the stable one. The cell has one defect for about 100 O, and a uniform background cancels any charge. Its O are matched to the perfect film's by the least movement, which also names any vacant site, and a distance from the defect is from the nearest of that site and its H. r²SCAN and LAK are meta-GGAs, and HSE06 is a screened hybrid. A shift is a core electron's binding energy, as XPS sees it, less its element's mean in the perfect cell. An initial-state shift has no hole, and is that of the depth of r²SCAN's 1s level, for the metals too. A shift with the hole comes from the cost in total energy of taking an electron from one atom's O 1s, In 3d, Ga 2p or Zn 2p shell and out of the cell, while the valence electrons relax, without spin, and the atoms and the other core electrons are held. That cost less the 1s level's depth is set against its mean over eight O, or two atoms of that metal, drawn at random from the perfect cell, and the difference is added to the initial-state shift. A defect's cell is aligned with the perfect one on the levels of the half of the atoms that lie furthest from the defect. The atoms described are any hydroxyl's O, the nearest metal to any H on metal and, where electrons are trapped, the nearby metal or pair of metals whose spheres gain most s electrons in r²SCAN. Beside an H, those must also match the metals that hold the electrons in our DFT code. If that leaves no O or no metal, the most changed one is added, which is that within 4 Å whose 1s level the defect moves most, up or down. In, Ga and Zn count as bonded to O within 2.65, 2.35 and 2.5 Å, and to H within 2.45, 2.2 and 2.25, and H to O within 1.3. An initial-state shift can have the wrong sign beside a defect: in our first 450 or so defects, r²SCAN's hole added 0.4 to 1.0 eV at a hydroxyl, and took 0.3 to 1.0 eV from a metal with trapped electrons, 0.2 ± 0.1 from a hydride's metal and 0.1 ± 0.2 from an O beside a vacancy. Beside a charged defect that was alone, with no free carriers, the shifts would be roughly 0.2 eV higher for each positive charge and lower for each negative one, which can be 100% of them, and that isn't added. The few drawn atoms leave the zero of the shifts with a hole unsure by about 0.04 eV, or 8% of a shift of 0.5 eV. In five defects' cells, a cutoff of 600 eV or four k-points moved r²SCAN's shifts by at most 0.01 eV, or 2% of their mean size. Between gases, such shifts were within about 5% of those of PySCF with all electrons, though each metal had only two or three gases. No larger cell was tried, and no second code has repeated a film. Against hydroxyls' measured O 1s shifts in eight crystalline hydroxides and oxyhydroxides, r²SCAN's were 14% (0.16 eV) off on average, mostly too small, which passes our bar of 25%. LAK's and HSE06's were 12% off. In amorphous InGaZnO₄, ZnGa₂O₄ and ZnAl₂O₄, seven separations of O 1s from a metal's line, less the same in that metal's own oxide, were 92% (0.23 eV) off in r²SCAN, which misses that bar, though the sources themselves scatter by 0.1 to 0.3 eV. The shifts of metal–metal bonds in GaSe and InSe had the right sign and were 33% too small, but are too few for a test. No shift at a vacancy or a hydride was checked."], "members": [{"member": "cell 1, site 120, Zn 65 (4 O)", "note": "Its form relaxes to another structure in HSE06.", "r²SCAN": -0.22, "LAK": -0.23, "HSE06": -0.24}, {"member": "cell 1, site 121, Zn 69 (4 O)", "r²SCAN": 1.1, "LAK": 1.15, "HSE06": 1.15}, {"member": "cell 1, site 167, Zn 68 (4 O)", "r²SCAN": 0.96, "LAK": 1.03, "HSE06": 1.0}, {"member": "cell 2, site 107, Zn 51 (3 O)", "note": "Its form leaves a lasting rearrangement of the film.", "r²SCAN": 0.68, "LAK": 0.66, "HSE06": 0.7}, {"member": "cell 2, site 73, Zn 64 (4 O)", "r²SCAN": 0.31, "LAK": 0.32, "HSE06": 0.33}, {"member": "cell 2, site 78, Zn 67 (4 O)", "r²SCAN": 0.46, "LAK": 0.47, "HSE06": 0.46}, {"member": "cell 3, site 123, Zn 49 (3 O)", "r²SCAN": 0.49, "LAK": 0.48, "HSE06": 0.52}, {"member": "cell 4, site 132, Zn 63 (4 O)", "r²SCAN": 0.33, "LAK": 0.35, "HSE06": 0.34}, {"member": "cell 4, site 166, Zn 55 (3 O)", "note": "Its form relaxes to another structure in HSE06.", "r²SCAN": 0.66, "LAK": 0.66, "HSE06": 0.69}, {"LAK": 0.11}, {"member": "cell 6, site 136, Zn 71 (4 O)", "r²SCAN": 0.34, "LAK": 0.34, "HSE06": 0.36}]}, {"quantity": "the In 3d shift of a metal with a share of the trapped electrons at charge 0, with the hole, in eV", "methods_and_checks": ["Plane-wave PAW DFT in VASP 6.6.1, with the potentials In_d, Ga_d_GW, Zn, O and H, at 450 eV, in a periodic amorphous cell of about 72 metal atoms, made self-consistent at the one k-point (¼, ¼, ¼). Each run begins with a rough one in PBEsol, which in a charged cell gives a BRMIX warning, as it starts from neutral atoms. Every run is a single point at a structure that r²SCAN relaxed in our DFT code, in a cell that a learned potential had quenched. A defect's structure is a minimum from a search about one site. It needn't be the lowest there, nor its charge the stable one. The cell has one defect for about 100 O, and a uniform background cancels any charge. Its O are matched to the perfect film's by the least movement, which also names any vacant site, and a distance from the defect is from the nearest of that site and its H. r²SCAN and LAK are meta-GGAs, and HSE06 is a screened hybrid. A shift is a core electron's binding energy, as XPS sees it, less its element's mean in the perfect cell. An initial-state shift has no hole, and is that of the depth of r²SCAN's 1s level, for the metals too. A shift with the hole comes from the cost in total energy of taking an electron from one atom's O 1s, In 3d, Ga 2p or Zn 2p shell and out of the cell, while the valence electrons relax, without spin, and the atoms and the other core electrons are held. That cost less the 1s level's depth is set against its mean over eight O, or two atoms of that metal, drawn at random from the perfect cell, and the difference is added to the initial-state shift. A defect's cell is aligned with the perfect one on the levels of the half of the atoms that lie furthest from the defect. The atoms described are any hydroxyl's O, the nearest metal to any H on metal and, where electrons are trapped, the nearby metal or pair of metals whose spheres gain most s electrons in r²SCAN. Beside an H, those must also match the metals that hold the electrons in our DFT code. If that leaves no O or no metal, the most changed one is added, which is that within 4 Å whose 1s level the defect moves most, up or down. In, Ga and Zn count as bonded to O within 2.65, 2.35 and 2.5 Å, and to H within 2.45, 2.2 and 2.25, and H to O within 1.3. An initial-state shift can have the wrong sign beside a defect: in our first 450 or so defects, r²SCAN's hole added 0.4 to 1.0 eV at a hydroxyl, and took 0.3 to 1.0 eV from a metal with trapped electrons, 0.2 ± 0.1 from a hydride's metal and 0.1 ± 0.2 from an O beside a vacancy. Beside a charged defect that was alone, with no free carriers, the shifts would be roughly 0.2 eV higher for each positive charge and lower for each negative one, which can be 100% of them, and that isn't added. The few drawn atoms leave the zero of the shifts with a hole unsure by about 0.04 eV, or 8% of a shift of 0.5 eV. In five defects' cells, a cutoff of 600 eV or four k-points moved r²SCAN's shifts by at most 0.01 eV, or 2% of their mean size. Between gases, such shifts were within about 5% of those of PySCF with all electrons, though each metal had only two or three gases. No larger cell was tried, and no second code has repeated a film. Against hydroxyls' measured O 1s shifts in eight crystalline hydroxides and oxyhydroxides, r²SCAN's were 14% (0.16 eV) off on average, mostly too small, which passes our bar of 25%. LAK's and HSE06's were 12% off. In amorphous InGaZnO₄, ZnGa₂O₄ and ZnAl₂O₄, seven separations of O 1s from a metal's line, less the same in that metal's own oxide, were 92% (0.23 eV) off in r²SCAN, which misses that bar, though the sources themselves scatter by 0.1 to 0.3 eV. The shifts of metal–metal bonds in GaSe and InSe had the right sign and were 33% too small, but are too few for a test. No shift at a vacancy or a hydride was checked."], "members": [{"member": "cell 1, site 167, In 27 (5 O)", "r²SCAN": -0.07, "LAK": -0.05, "HSE06": -0.08}, {"member": "cell 1, site 87, In 19 (4 O)", "r²SCAN": -0.39, "LAK": -0.41, "HSE06": -0.43}, {"r²SCAN": -0.4, "LAK": -0.42, "HSE06": -0.44}, {"LAK": -0.2, "HSE06": -0.18}, {"member": "cell 2, site 73, In 21 (5 O)", "r²SCAN": -0.18, "LAK": -0.22, "HSE06": -0.22}, {"member": "cell 2, site 73, In 6 (3 O)", "r²SCAN": -0.29, "LAK": -0.32, "HSE06": -0.3}, {"member": "cell 2, site 78, In 20 (4 O)", "r²SCAN": 0.09, "LAK": 0.06, "HSE06": 0.08}, {"member": "cell 2, site 78, In 28 (4 O)", "r²SCAN": -0.29, "LAK": -0.34, "HSE06": -0.31}, {"member": "cell 3, site 123, In 22 (4 O)", "note": "Its form is shallow in r²SCAN, and may ionise in a larger cell. Its form leaves a lasting rearrangement of the film.", "r²SCAN": -0.28, "LAK": -0.27, "HSE06": -0.36}, {"r²SCAN": -0.4, "LAK": -0.37, "HSE06": -0.46}, {"member": "cell 4, site 127, In 15 (5 O)", "note": "Its form is shallow in r²SCAN, and may ionise in a larger cell.", "r²SCAN": -0.29, "LAK": -0.33, "HSE06": -0.39}, {"member": "cell 4, site 127, In 4 (5 O)", "note": "Its form is shallow in r²SCAN, and may ionise in a larger cell.", "r²SCAN": -0.69, "LAK": -0.74, "HSE06": -0.84}, {"member": "cell 4, site 132, In 24 (5 O)", "note": "Its form is shallow in r²SCAN, and may ionise in a larger cell.", "r²SCAN": -0.64, "LAK": -0.69, "HSE06": -0.73}, {"member": "cell 4, site 132, In 6 (4 O)", "note": "Its form is shallow in r²SCAN, and may ionise in a larger cell.", "r²SCAN": -0.73, "LAK": -0.8, "HSE06": -0.83}, {"member": "cell 4, site 166, In 16 (4 O)", "note": "Its form is shallow in r²SCAN, and may ionise in a larger cell.", "r²SCAN": -0.87, "LAK": -0.91, "HSE06": -1.06}, {"member": "cell 4, site 80, In 28 (4 O)", "r²SCAN": -0.21, "HSE06": -0.28}, {"r²SCAN": -0.28, "LAK": -0.33, "HSE06": -0.33}, {"HSE06": -0.26}, {"member": "cell 5, site 72, In 1 (3 O)", "r²SCAN": 0.03, "LAK": 0.01, "HSE06": 0.03}, {"member": "cell 5, site 72, In 12 (5 O)", "r²SCAN": -0.46, "LAK": -0.52, "HSE06": -0.52}, {"member": "cell 5, site 95, In 10 (3 O)", "r²SCAN": -0.33, "LAK": -0.32, "HSE06": -0.39}, {"member": "cell 5, site 96, In 19 (5 O)", "r²SCAN": -0.32, "LAK": -0.32, "HSE06": -0.39}, {"member": "cell 6, site 136, In 0 (4 O)", "r²SCAN": -0.02, "LAK": -0.04, "HSE06": -0.06}, {"member": "cell 6, site 97, In 20 (3 O)", "r²SCAN": -0.23, "LAK": -0.23, "HSE06": -0.3}]}, {"quantity": "the In 3d shift of the most changed metal within 4 Å at charge +2, with the hole, in eV", "methods_and_checks": ["Plane-wave PAW DFT in VASP 6.6.1, with the potentials In_d, Ga_d_GW, Zn, O and H, at 450 eV, in a periodic amorphous cell of about 72 metal atoms, made self-consistent at the one k-point (¼, ¼, ¼). Each run begins with a rough one in PBEsol, which in a charged cell gives a BRMIX warning, as it starts from neutral atoms. Every run is a single point at a structure that r²SCAN relaxed in our DFT code, in a cell that a learned potential had quenched. A defect's structure is a minimum from a search about one site. It needn't be the lowest there, nor its charge the stable one. The cell has one defect for about 100 O, and a uniform background cancels any charge. Its O are matched to the perfect film's by the least movement, which also names any vacant site, and a distance from the defect is from the nearest of that site and its H. r²SCAN and LAK are meta-GGAs, and HSE06 is a screened hybrid. A shift is a core electron's binding energy, as XPS sees it, less its element's mean in the perfect cell. An initial-state shift has no hole, and is that of the depth of r²SCAN's 1s level, for the metals too. A shift with the hole comes from the cost in total energy of taking an electron from one atom's O 1s, In 3d, Ga 2p or Zn 2p shell and out of the cell, while the valence electrons relax, without spin, and the atoms and the other core electrons are held. That cost less the 1s level's depth is set against its mean over eight O, or two atoms of that metal, drawn at random from the perfect cell, and the difference is added to the initial-state shift. A defect's cell is aligned with the perfect one on the levels of the half of the atoms that lie furthest from the defect. The atoms described are any hydroxyl's O, the nearest metal to any H on metal and, where electrons are trapped, the nearby metal or pair of metals whose spheres gain most s electrons in r²SCAN. Beside an H, those must also match the metals that hold the electrons in our DFT code. If that leaves no O or no metal, the most changed one is added, which is that within 4 Å whose 1s level the defect moves most, up or down. In, Ga and Zn count as bonded to O within 2.65, 2.35 and 2.5 Å, and to H within 2.45, 2.2 and 2.25, and H to O within 1.3. An initial-state shift can have the wrong sign beside a defect: in our first 450 or so defects, r²SCAN's hole added 0.4 to 1.0 eV at a hydroxyl, and took 0.3 to 1.0 eV from a metal with trapped electrons, 0.2 ± 0.1 from a hydride's metal and 0.1 ± 0.2 from an O beside a vacancy. Beside a charged defect that was alone, with no free carriers, the shifts would be roughly 0.2 eV higher for each positive charge and lower for each negative one, which can be 100% of them, and that isn't added. The few drawn atoms leave the zero of the shifts with a hole unsure by about 0.04 eV, or 8% of a shift of 0.5 eV. In five defects' cells, a cutoff of 600 eV or four k-points moved r²SCAN's shifts by at most 0.01 eV, or 2% of their mean size. Between gases, such shifts were within about 5% of those of PySCF with all electrons, though each metal had only two or three gases. No larger cell was tried, and no second code has repeated a film. Against hydroxyls' measured O 1s shifts in eight crystalline hydroxides and oxyhydroxides, r²SCAN's were 14% (0.16 eV) off on average, mostly too small, which passes our bar of 25%. LAK's and HSE06's were 12% off. In amorphous InGaZnO₄, ZnGa₂O₄ and ZnAl₂O₄, seven separations of O 1s from a metal's line, less the same in that metal's own oxide, were 92% (0.23 eV) off in r²SCAN, which misses that bar, though the sources themselves scatter by 0.1 to 0.3 eV. The shifts of metal–metal bonds in GaSe and InSe had the right sign and were 33% too small, but are too few for a test. No shift at a vacancy or a hydride was checked."], "members": [{"member": "cell 1, site 87, In 3 (5 O)", "r²SCAN": 0.48, "LAK": 0.48, "HSE06": 0.54}, {"note": "Its form leaves a lasting rearrangement of the film.", "r²SCAN": 0.59, "LAK": 0.58, "HSE06": 0.67}, {"r²SCAN": 0.55, "LAK": 0.55, "HSE06": 0.64}, {"member": "cell 3, site 76, In 27 (5 O)", "r²SCAN": 0.38, "LAK": 0.4, "HSE06": 0.43}, {"member": "cell 4, site 80, In 19 (4 O)", "note": "Its form lies over another that a wider search found at its site.", "r²SCAN": 0.69, "LAK": 0.72, "HSE06": 0.78}, {"member": "cell 5, site 72, In 12 (5 O)", "r²SCAN": -0.07, "LAK": -0.1, "HSE06": -0.07}, {"member": "cell 5, site 96, In 19 (5 O)", "r²SCAN": 0.63, "LAK": 0.65, "HSE06": 0.69}, {"note": "Its form leaves a lasting rearrangement of the film.", "r²SCAN": 0.36, "LAK": 0.35, "HSE06": 0.38}, {"member": "cell 6, site 86, from a later search, In 18 (5 O)", "r²SCAN": 0.46, "LAK": 0.46, "HSE06": 0.51}, {"member": "cell 6, site 97, In 20 (4 O)", "note": "Its form leaves a lasting rearrangement of the film.", "r²SCAN": 0.66, "LAK": 0.66, "HSE06": 0.74}]}, {"quantity": "the Zn 2p shift of a metal with a share of the trapped electrons at charge 0, with the hole, in eV", "methods_and_checks": ["Plane-wave PAW DFT in VASP 6.6.1, with the potentials In_d, Ga_d_GW, Zn, O and H, at 450 eV, in a periodic amorphous cell of about 72 metal atoms, made self-consistent at the one k-point (¼, ¼, ¼). Each run begins with a rough one in PBEsol, which in a charged cell gives a BRMIX warning, as it starts from neutral atoms. Every run is a single point at a structure that r²SCAN relaxed in our DFT code, in a cell that a learned potential had quenched. A defect's structure is a minimum from a search about one site. It needn't be the lowest there, nor its charge the stable one. The cell has one defect for about 100 O, and a uniform background cancels any charge. Its O are matched to the perfect film's by the least movement, which also names any vacant site, and a distance from the defect is from the nearest of that site and its H. r²SCAN and LAK are meta-GGAs, and HSE06 is a screened hybrid. A shift is a core electron's binding energy, as XPS sees it, less its element's mean in the perfect cell. An initial-state shift has no hole, and is that of the depth of r²SCAN's 1s level, for the metals too. A shift with the hole comes from the cost in total energy of taking an electron from one atom's O 1s, In 3d, Ga 2p or Zn 2p shell and out of the cell, while the valence electrons relax, without spin, and the atoms and the other core electrons are held. That cost less the 1s level's depth is set against its mean over eight O, or two atoms of that metal, drawn at random from the perfect cell, and the difference is added to the initial-state shift. A defect's cell is aligned with the perfect one on the levels of the half of the atoms that lie furthest from the defect. The atoms described are any hydroxyl's O, the nearest metal to any H on metal and, where electrons are trapped, the nearby metal or pair of metals whose spheres gain most s electrons in r²SCAN. Beside an H, those must also match the metals that hold the electrons in our DFT code. If that leaves no O or no metal, the most changed one is added, which is that within 4 Å whose 1s level the defect moves most, up or down. In, Ga and Zn count as bonded to O within 2.65, 2.35 and 2.5 Å, and to H within 2.45, 2.2 and 2.25, and H to O within 1.3. An initial-state shift can have the wrong sign beside a defect: in our first 450 or so defects, r²SCAN's hole added 0.4 to 1.0 eV at a hydroxyl, and took 0.3 to 1.0 eV from a metal with trapped electrons, 0.2 ± 0.1 from a hydride's metal and 0.1 ± 0.2 from an O beside a vacancy. Beside a charged defect that was alone, with no free carriers, the shifts would be roughly 0.2 eV higher for each positive charge and lower for each negative one, which can be 100% of them, and that isn't added. The few drawn atoms leave the zero of the shifts with a hole unsure by about 0.04 eV, or 8% of a shift of 0.5 eV. In five defects' cells, a cutoff of 600 eV or four k-points moved r²SCAN's shifts by at most 0.01 eV, or 2% of their mean size. Between gases, such shifts were within about 5% of those of PySCF with all electrons, though each metal had only two or three gases. No larger cell was tried, and no second code has repeated a film. Against hydroxyls' measured O 1s shifts in eight crystalline hydroxides and oxyhydroxides, r²SCAN's were 14% (0.16 eV) off on average, mostly too small, which passes our bar of 25%. LAK's and HSE06's were 12% off. In amorphous InGaZnO₄, ZnGa₂O₄ and ZnAl₂O₄, seven separations of O 1s from a metal's line, less the same in that metal's own oxide, were 92% (0.23 eV) off in r²SCAN, which misses that bar, though the sources themselves scatter by 0.1 to 0.3 eV. The shifts of metal–metal bonds in GaSe and InSe had the right sign and were 33% too small, but are too few for a test. No shift at a vacancy or a hydride was checked."], "members": [{"LAK": -0.2, "HSE06": -0.2}, {"LAK": -0.21}, {"r²SCAN": 0.4, "LAK": 0.36, "HSE06": 0.37}]}, {"quantity": "the Ga 2p shift of the most changed metal within 4 Å at charge +2, with the hole, in eV", "methods_and_checks": ["Plane-wave PAW DFT in VASP 6.6.1, with the potentials In_d, Ga_d_GW, Zn, O and H, at 450 eV, in a periodic amorphous cell of about 72 metal atoms, made self-consistent at the one k-point (¼, ¼, ¼). Each run begins with a rough one in PBEsol, which in a charged cell gives a BRMIX warning, as it starts from neutral atoms. Every run is a single point at a structure that r²SCAN relaxed in our DFT code, in a cell that a learned potential had quenched. A defect's structure is a minimum from a search about one site. It needn't be the lowest there, nor its charge the stable one. The cell has one defect for about 100 O, and a uniform background cancels any charge. Its O are matched to the perfect film's by the least movement, which also names any vacant site, and a distance from the defect is from the nearest of that site and its H. r²SCAN and LAK are meta-GGAs, and HSE06 is a screened hybrid. A shift is a core electron's binding energy, as XPS sees it, less its element's mean in the perfect cell. An initial-state shift has no hole, and is that of the depth of r²SCAN's 1s level, for the metals too. A shift with the hole comes from the cost in total energy of taking an electron from one atom's O 1s, In 3d, Ga 2p or Zn 2p shell and out of the cell, while the valence electrons relax, without spin, and the atoms and the other core electrons are held. That cost less the 1s level's depth is set against its mean over eight O, or two atoms of that metal, drawn at random from the perfect cell, and the difference is added to the initial-state shift. A defect's cell is aligned with the perfect one on the levels of the half of the atoms that lie furthest from the defect. The atoms described are any hydroxyl's O, the nearest metal to any H on metal and, where electrons are trapped, the nearby metal or pair of metals whose spheres gain most s electrons in r²SCAN. Beside an H, those must also match the metals that hold the electrons in our DFT code. If that leaves no O or no metal, the most changed one is added, which is that within 4 Å whose 1s level the defect moves most, up or down. In, Ga and Zn count as bonded to O within 2.65, 2.35 and 2.5 Å, and to H within 2.45, 2.2 and 2.25, and H to O within 1.3. An initial-state shift can have the wrong sign beside a defect: in our first 450 or so defects, r²SCAN's hole added 0.4 to 1.0 eV at a hydroxyl, and took 0.3 to 1.0 eV from a metal with trapped electrons, 0.2 ± 0.1 from a hydride's metal and 0.1 ± 0.2 from an O beside a vacancy. Beside a charged defect that was alone, with no free carriers, the shifts would be roughly 0.2 eV higher for each positive charge and lower for each negative one, which can be 100% of them, and that isn't added. The few drawn atoms leave the zero of the shifts with a hole unsure by about 0.04 eV, or 8% of a shift of 0.5 eV. In five defects' cells, a cutoff of 600 eV or four k-points moved r²SCAN's shifts by at most 0.01 eV, or 2% of their mean size. Between gases, such shifts were within about 5% of those of PySCF with all electrons, though each metal had only two or three gases. No larger cell was tried, and no second code has repeated a film. Against hydroxyls' measured O 1s shifts in eight crystalline hydroxides and oxyhydroxides, r²SCAN's were 14% (0.16 eV) off on average, mostly too small, which passes our bar of 25%. LAK's and HSE06's were 12% off. In amorphous InGaZnO₄, ZnGa₂O₄ and ZnAl₂O₄, seven separations of O 1s from a metal's line, less the same in that metal's own oxide, were 92% (0.23 eV) off in r²SCAN, which misses that bar, though the sources themselves scatter by 0.1 to 0.3 eV. The shifts of metal–metal bonds in GaSe and InSe had the right sign and were 33% too small, but are too few for a test. No shift at a vacancy or a hydride was checked."], "members": [{"member": "cell 4, site 127, Ga 32 (4 O)", "r²SCAN": 0.4, "LAK": 0.39, "HSE06": 0.43}, {"member": "cell 6, site 86, Ga 47 (4 O)", "note": "Its form lies over another that a wider search found at its site. Its form relaxes to another structure in HSE06.", "r²SCAN": 0.47, "LAK": 0.5, "HSE06": 0.5}], "agreement": {"margin": 0.05, "all methods": {"on_each_member's_sign": {"agree": 2, "disagree": 0}, "on_each_pair's_order": {"agree": 1, "disagree": 0}}, "LAK against r²SCAN": {"on_each_member's_sign": {"agree": 2, "disagree": 0}, "on_each_pair's_order": {"agree": 1, "disagree": 0}, "mean_difference": 0.01, "mean_absolute_difference_as_percent_of_the_mean_size": 4.6, "mean_absolute_difference_in_changes_between_members_as_percent_of_their_mean_size": 57.1}, "HSE06 against r²SCAN": {"on_each_member's_sign": {"agree": 2, "disagree": 0}, "on_each_pair's_order": {"agree": 1, "disagree": 0}, "mean_difference": 0.03, "mean_absolute_difference_as_percent_of_the_mean_size": 6.9, "mean_absolute_difference_in_changes_between_members_as_percent_of_their_mean_size": 0.0}}}]}